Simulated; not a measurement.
{"film": "amorphous In–Ga oxide (In:Ga = 2:1)", "defect": "one added F", "series": "Added F atoms in amorphous In–Ga oxide (In:Ga = 2:1), from site to site", "method": "Plane-wave PAW DFT in our DFT code, at the one k-point (¼, ¼, ¼) and at the film's own fixed lattice. r²SCAN found the structures, with the middle of a smooth cutoff at 330 eV in the searches and then at 540 eV. HSE06, DD-PBE0 and HISS are single points at those structures, at 510 eV. DD-PBE0 has 1/ε∞ = 0.259 of exact exchange, by the film's calculated ε∞, and HISS is a double range-separated hybrid. An even number of electrons was relaxed without spin, and then tested for a lower magnetic state in r²SCAN, but not in the hybrids. \"HSE06, relaxed\" is no single point, but has each structure converged again in HSE06. At each charge DFT relaxed starting structures about the site. Where a first round of those gave a form of the wanted sort, with an even number of electrons, a learned potential proposed more. The lowest form of that sort was taken, which needn't be the lowest in the cell. Where hops were searched, it then settled, step by step, into any lower minimum that it reaches with its charge kept, either over less than 0.2 eV or, if that minimum is no hop away, by a way no higher than its lowest hop. The film wasn't annealed about it. Only the ion F⁻ was searched, between the film's atoms or in the place of an O that it pushes out. The first starts lay within about 3.5 Å of the chosen O, and were followed wherever they relaxed to. A formation energy has the Fermi level at the same method's conduction edge, counts F from ½F₂ at rest, and has Kumagai and Oba's correction for a charge's images. The edges are from a 2×2×2 mesh through Γ. Electrons that spread over more than a quarter of the atoms are the band's, and give no value. Atoms' charges and spins, lengths and harmonic wavenumbers are r²SCAN's, the last with all but the defect's own atoms held. A free energy adds the ideal gases, those atoms' modes and an O₂'s spin states, less the chosen O's three modes for each O of the film that those atoms include or replace, and no other change in the film's vibrations or edges. To see whether the glass itself had relaxed, each of r²SCAN's forms was undone and relaxed, which can miss a gain. A form one hop away wasn't, and may include one. It's the end of a hop that was recorded, and others may end lower. In, Ga and Zn count as bonded to O, F or N within 2.65, 2.35 and 2.5 Å, and to Cl within 0.35 more. Two anions are bonded within 2.1 Å, or 2.3 with Cl. A metal's count of O leaves out an added O₂. Its bond to O is broken or made if it passes that length by 0.15 Å on both sides. Coordinates are in Å from the middle of the defect's anions, or from the O that has most of a lone hole, as are a form's distances to the chosen site and to other forms. The film's change leaves out any atom that is added or taken out, with its bonds.", "film's_making": "The film is modelled by 8 cubic, periodic and stoichiometric cells of 180 atoms, with no surface and no hydrogen of their own. A learned potential cooled each from a melt, at 10 K/ps from 1,900 to 700 K, at no pressure. r²SCAN relaxed the cells to zero pressure, though a cube keeps a shear stress of about 1 GPa, and aged them: it put a vacancy (neutral, and +2) or a proton at each O, or a hydride beside each metal atom, relaxed, undid that and relaxed again, and kept any form that was over 0.04 eV lower with no O–O or metal–metal bond. A wider search can still find lower ones. A sputtered or ALD film isn't made so, and its structure may differ.", "known_errors": "At 30 sites of ten such defects in three compositions, r²SCAN's search was repeated with up to twice the starts and other random shakes. Of their 55 forms, 51 kept their energy within 0.05 eV. The other four differed by 0.3 to 0.5 eV (20 to 35% of r²SCAN's mean gap), two each way, so a search can miss a lower form. In cells four times as large, relaxed again in r²SCAN at the lower cutoff and with no new search, 55 formation energies moved by 0.13 eV, and 39 levels by 0.12 (root mean squares; both about 9% of that gap). Those of charged added O, of two holes and of two trapped electrons moved by up to 0.5. At the same structures, 16 r²SCAN levels differed in VASP by 0.04 eV, and 47 formation energies by 0.08 (root mean squares; 3 and 6% of that gap).", "lab_check": "No energy or level of this defect in an amorphous film was compared with a measurement, so those and their trends with composition are unchecked. In crystals, the enthalpies of making ZnF₂ and GaF₃ from their metals' oxides and F₂, with O₂ given off, were compared with measured ones, at 298 K and with r²SCAN's harmonic modes. HSE06's were 2.5% off (0.05 eV for each F; a root mean square), within our bar of 0.2 eV, r²SCAN's and DD-PBE0's 3%, and HISS's 6%. HSE06's gap of amorphous InGaZnO₄ is 21% under measured ones, and DD-PBE0's and HISS's are 8 to 9% over.", "cell": {"atoms": "In48 Ga24 O108", "side_Å": 13.2, "film's_density_g/cm³": 6.44}, "site": "cell 5, site 160, an O that was chosen at random, apart from its cell's others", "cell's_gap_eV": {"r²SCAN": 1.41, "HSE06": 2.38, "DD-PBE0": 3.16, "HISS": 3.32, "HSE06, relaxed": 2.33}, "calculated_static_permittivity_in_the_correction": 14.8, "charges": [{"charge": "−1", "starting_structures": "45", "it_is": "a fluoride ion", "its_anions": [{"atom": "F", "its_metals_(and_how_many_O_each_has)": "In at 2.25 Å (5 O), In at 2.25 Å (5 O), In at 2.42 Å (5 O)", "Bader_charge_e": -0.8}], "from_the_chosen_site_Å": 3.29, "film's_change": {"furthest_move": "O by 1.03 Å", "move_over_0.5_Å": "2 O and 1 In", "bonds_broken": "3 In–O and 1 Ga–O", "bonds_made": "2 In–O"}, "atoms_within_3.5_Å_xyz": "F 0.00 0.00 0.00; In 1.04 -1.86 -0.72; In -1.72 0.29 1.43; In 0.74 1.41 -1.83; O -2.00 -1.62 0.53; O -0.25 2.60 -0.44; O 1.07 -0.52 -2.42; O 2.63 -0.66 0.20; Ga 2.76 1.07 0.82; O -0.94 -1.16 2.80; O 0.51 -3.08 1.05; O 2.35 2.24 -0.60; Ga -1.97 2.49 -1.04; O -3.08 1.43 0.01; O 1.85 1.47 2.44; O -1.43 1.59 -2.66; O -1.12 1.99 2.60; Ga -1.16 -2.75 1.76", "its_own_atoms'_wavenumbers_cm⁻¹": [328, 280, 176], "formation_energy_eV": {"r²SCAN": -2.96, "HSE06": -3.01, "DD-PBE0": -3.38, "HISS": -3.86, "HSE06, relaxed": -2.92}, "of_which_the_images'_correction_in_r²SCAN_eV": 0.08, "to_add_for_a_free_energy_eV": {"against": "1 bar of F₂", "100 °C": 0.32}}], "notes": ["HSE06's relaxation of the perfect film moved an atom by 0.6 Å, so its formation energies may include a change of the film's own."], "note_on_the_runs": "A run of rough relaxations has up to four, with the time of all and the steps of the longest.", "run_times": ["rough r²SCAN relaxations of a search, in our DFT code, 13 runs (180 to 181 atoms): 111 to 847 s each on 4 vCPUs (AMD EPYC).", "relaxations with a learned potential, and not DFT (181 atoms): 8 s on one shared H100.", "r²SCAN relaxation and single point, in our DFT code, 3 runs (180 to 181 atoms): 239 to 333 s each on 8 vCPUs (AMD EPYC, Intel Xeon).", "single points in HSE06, DD-PBE0, HISS, with the search for lower states, in our DFT code (181 atoms): 53 s on one H100.", "HSE06 relaxation and single point, in our DFT code (181 atoms): 25 s on one H100.", "r²SCAN force constants by finite differences, in our DFT code, 2 runs (180 to 181 atoms): 171 to 598 s each on 8 vCPUs (AMD EPYC, Intel Xeon).", "the molecule F₂ in each method, with its modes, in our DFT code (2 atoms): 170 s on 8 vCPUs (AMD EPYC).", "rough r²SCAN relaxations of a search, in our DFT code (180 atoms): 73 s on 8 vCPUs (AMD EPYC).", "single points in HSE06, DD-PBE0, HISS, with the search for lower states, in our DFT code (180 atoms): 40 s on one H200.", "HSE06 relaxation and single point, in our DFT code (180 atoms): 22 s on one H200.", "single points in r²SCAN, HSE06, DD-PBE0, HISS, with the search for lower states, in our DFT code (180 atoms): 133 s on one H200.", "single points in HSE06, with the search for lower states, in our DFT code (180 atoms): 39 s on one H200."]}